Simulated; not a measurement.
{"formula": "Na3LiTi2O6", "space_group": "C2/m", "property": "electric field gradients and quadrupole couplings", "method": {"name": "r²SCAN", "program": "dft", "known_error": "In our tests on 74 crystals, 83 quadrupole couplings of various elements lay typically 10% from the measured ones, and within 25% four times in five, though small ones can be far off."}, "notes": ["The gradients are for atoms at rest. Vzz is the tensor's principal value of largest size. A coupling is the size of eQVzz/h, for the isotope's tabulated quadrupole moment Q (Stone, IAEA, INDC(NDS)-0833, 2021). A site's number counts its element's sites in the structure's order.", "The remaining notes are on the crystal's structure and ground state.", "In a wide-gap oxide of Ti, V, Nb, Ta, Mo or W, the gap in r²SCAN is typically 0 to 15% below the measured edge of absorption, by our tests."], "values": {"sites": {"Na1": {"Vzz_1e21_V_per_m2": -1.85, "asymmetry": 0.05, "Vzz_axis": "at 22° to its shortest bond (to O)", "isotope": "23Na", "quadrupole_coupling_size_MHz": 4.65, "highest_NQR_line_MHz": 2.33}, "Na2": {"Vzz_1e21_V_per_m2": -1.49, "asymmetry": 0.24, "Vzz_axis": "at 41° to its shortest bond (to O)", "isotope": "23Na", "quadrupole_coupling_size_MHz": 3.76, "highest_NQR_line_MHz": 1.9}, "Li": {"Vzz_1e21_V_per_m2": 0.038, "asymmetry": 0.24, "isotope": "7Li", "quadrupole_coupling_size_MHz": 0.036, "highest_NQR_line_MHz": 0.018}, "Ti": {"Vzz_1e21_V_per_m2": 1.24, "asymmetry": 0.04, "isotope": "49Ti", "quadrupole_coupling_size_MHz": 7.39, "highest_NQR_line_MHz": 1.58}, "O1": {"Vzz_1e21_V_per_m2": -0.82, "asymmetry": 0.25, "isotope": "17O", "quadrupole_coupling_size_MHz": 0.508, "highest_NQR_line_MHz": 0.15}, "O2": {"Vzz_1e21_V_per_m2": -0.77, "asymmetry": 0.22, "isotope": "17O", "quadrupole_coupling_size_MHz": 0.48, "highest_NQR_line_MHz": 0.142}}}, "structure": {"cell": {"a": 5.19, "b": 8.983, "c": 5.597, "beta": 108.09}, "sites": [["Na", "2a", 0, 0, 0], ["Na", "4g", 0, 0.342, 0], ["Li", "2d", 0, 0.5, 0.5], ["Ti", "4h", 0, 0.1676, 0.5], ["O", "4i", 0.2072, 0, 0.7014], ["O", "8j", 0.2481, 0.3193, 0.702]], "relaxed_in": "r²SCAN", "starting_structure": "a calculated one from the Alexandria database"}, "ground_state": {"method": "r²SCAN", "program": "dft", "energy_above_hull_meV_per_atom": 0, "magnetic_order": "none"}, "run_times": {"this_property": ["r²SCAN single point with electric field gradients (12 atoms, 7×7×7 k-mesh): 18 s on 4 vCPUs (Intel Xeon)."]}}